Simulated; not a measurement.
{"formula": "MoCrIr6", "space_group": "P-6m2", "property": "optical response and colour of a metal", "method": {"name": "r²SCAN", "program": "dft", "known_error": "In our tests on 21 metals, its reflectance near 633 nm missed the measured one by 4 percentage points in the median, but by 19 to 28 in copper, TiN and AuAl₂, and in an earlier test by 38 in VN."}, "notes": ["The spectrum is that of independent particles, without local fields or spin–orbit coupling. The free electrons' damping isn't calculated, but taken as 0.1 eV. The transitions between bands are smeared by 0.1 eV, and their lifetimes, which would smooth peaks and dips, are left out.", "A reflectance is a flat surface's at normal incidence, and the colour is that of its mirror reflection in daylight. They and ε are means over polarisations. The film is free-standing and has that mean ε, and the sunlight is AM1.5G. The sphere is far smaller than the wavelength, and a value for a range is a mean over photon energy.", "These are the figures of the magnetic order that is given, and can change much with that order. The plasma energy and colour can be far off if the moments are false.", "The lowest plasmon is taken as the first energy at which ε₁ rises through zero with an ε₂ under 2, or under 5 if that zero is sharp.", "The remaining notes are on the crystal's structure and ground state.", "r²SCAN puts the magnetic metals Cr, Fe and Co too low in energy beside many of their compounds, so one that has been made can seem unstable, most of all where that element is among its competing phases.", "r²SCAN can give a metal moments that are too large, or that the real one lacks, and can choose the wrong order."], "values": {"unscreened_plasma_energy_of_free_electrons_eV": 5.36, "least_unscreened_plasma_energy_over_polarisations_eV": 5.06, "polarisation_of_plasmon_and_onset": "along c", "lowest_plasmon_eV": null, "interband_onset_eV": null, "reflectance_percent": {"450 nm": 65, "550 nm": 63, "633 nm": 60, "650 nm": 60}, "permittivity_at_633_nm": {"ε1": 14, "ε2": 38}, "interband_ε2": {"0.5 eV": 104, "0.75 eV": 55, "1 eV": 44, "1.25 eV": 36, "1.5 eV": 34, "2 eV": 39, "3 eV": 35, "5 eV": 11}, "colour_CIELAB": {"L*": 83, "a*": -2, "b*": -2, "C*": 2}, "sunlight_absorbed_by_an_opaque_piece_percent": 35, "daylight_through_a_10_nm_film_percent": 9, "width_of_hyperbolic_range_eV": 0.0, "absorption_of_a_small_sphere_in_water_um2_per_um3": {"400 to 700 nm": 6.4, "700 to 1350 nm": 3.5}, "mean_interband_ε2_from_800_to_2500_nm": 48}, "structure": {"cell": {"a": 5.464, "c": 4.36}, "sites": [["Mo", "1a", 0, 0, 0], ["Cr", "1d", "1/3", "2/3", 0.5], ["Ir", "3j", 0.4992, 0.5008, 0], ["Ir", "3k", 0.8326, 0.1674, 0.5]], "relaxed_in": "r²SCAN", "starting_structure": "a calculated one from the Open Quantum Materials Database"}, "ground_state": {"method": "r²SCAN", "program": "dft", "energy_above_hull_meV_per_atom": 23, "magnetic_order": "ferromagnetic"}, "notes_on_the_results": {"notes": ["The free electrons' plasma energy is 5.36 eV (5.1 across c and 5.9 along c). The plasmon is given for light polarised along c, where the crystal conducts best. That polarisation's ε₁ first rises through zero at 1.41 eV, but with an ε₂ of 38 that is too damped to count as a plasmon. That polarisation has no plasmon up to 24 eV.", "Up to 8 eV, the mean ε₂ of the transitions between bands has a local peak of 44 at 2.3 eV. For light polarised along c, the ε₂ of the transitions between bands is already over 1 at 0.3 eV, the lowest energy that is looked at, so no onset is given.", "The absorption of a small sphere of it in water has no strong, clear peak between 0.5 and 5 eV, but rises to 37 μm² per μm³ by 5 eV. The sphere's plasmon needs ε₁ near −3.5 and a small ε₂.", "From 2.31 eV to 2.69 eV, ε₁ is negative for one polarisation and positive for another, and that is the widest of several such stretches. But to count as hyperbolic it has to be larger in size than ε₂ in both, and no such range is 0.05 eV wide. Within that stretch it comes nearest at 2.49 eV, where ε is 3.1 + 42i across c and −3.1 + 42i along c."]}, "run_times": {"this_property": ["r²SCAN single point with independent-particle optics (8 atoms, 972 k-points, 144 bands, k·p interpolation between the k-points, spin-polarised): 4.1 min on 4 vCPUs (AMD EPYC)."]}}